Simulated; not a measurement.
{"formula": "Zr3Se", "space_group": "P4_2/n", "property": "surface energy and work function", "of": {"face": "(0 0 1)", "termination": "Zr (out of ZrSe), with Se (out of ZrSe) at 0.41 Å and Zr at 1.31 Å beneath it as cut"}, "method": {"name": "r²SCAN on a slab", "program": "dft", "known_error": "In our r²SCAN tests, work functions were 0.2 eV too low on average and up to 0.7 (37 faces of 16 crystals), and five elements' mean surface energies within 21% of measurement; compounds' are untested."}, "notes": ["The surface stress is rough: in our test on one face of a metal, it went from 0.8 to 1.9 N/m with the mesh and the thickness.", "The cut isn't flat, but goes round some atoms.", "The cut breaks 30.0 Zr–Zr (3.05 to 3.44 Å) and 13.3 Zr–Se (2.74 to 2.87 Å) bonds per nm², for the two new faces together.", "The slab is bare and stoichiometric. A learned potential (PET-OMat) chose its cut and starting positions, from which r²SCAN relaxed it. A reconstruction may have been missed, and no other thickness was tried."], "structure": {"origin_choice": 2, "cell": {"a": 10.951, "c": 5.499}, "sites": [["Zr", "8g", 0.0356, 0.5673, 0.2335], ["Zr", "8g", 0.1093, 0.2256, 0.035], ["Zr", "8g", 0.147, 0.6643, 0.7039], ["Se", "8g", 0.0437, 0.2129, 0.5399]], "relaxed_in": "r²SCAN", "starting_structure": "a calculated one from the Alexandria database", "slab": {"atoms": 64, "thickness_A": 11.0, "surface_cell": {"a": 10.95, "b": 10.95, "gamma": 90.0}}}, "values": {"surface_energy_J_per_m2": 1.65, "work_function_eV": 3.55, "tensile_surface_stress_averaged_over_directions_N_per_m": 1.2, "outer_atoms_move_out_from_slab_middle_A": {"Zr": -0.37}}, "ground_state": {"method": "r²SCAN", "program": "dft", "energy_above_hull_meV_per_atom": 5, "magnetic_order": "none"}, "notes_on_the_results": {"notes": ["Another cut of this face gives 1.52 J/m²."]}, "run_times": {"this_property": ["The learned potential PET-OMat, first guess at the structure, which DFT may not use (32 atoms): 11 s on 4 vCPUs (AMD EPYC).", "The learned potential PET-OMat, screening and relaxations of candidate slabs, 4 runs: from 60 s (at most 112 atoms, 1 face) to 2.7 min (at most 112 atoms, 12 faces) on 16 vCPUs, summing to 6.7 min.", "r²SCAN relaxation in a fixed cell (64 atoms, 21 k-points, cell with vacuum, 5 steps): 5 s on one H100 GPU.", "r²SCAN relaxation in a fixed cell (64 atoms, 16 k-points, cell with vacuum, 8 steps): 3.7 min on 16 vCPUs (AMD EPYC).", "r²SCAN single point, 3 runs: from 3 s (32 atoms, 300 k-points) to 6 s (64 atoms, 40 k-points, cell with vacuum) on one H100 GPU, summing to 15 s.", "r²SCAN single point, 2 runs (32 atoms): 82 s (360 k-points) and 1.7 min (300 k-points) on 16 vCPUs (AMD EPYC).", "r²SCAN relaxation in a fixed cell, 3 runs (cell with vacuum, 6 steps): from 99 s (32 atoms, 28 k-points) to 5.2 min (64 atoms, 16 k-points) on 16 vCPUs (Intel Xeon), summing to 9.2 min.", "r²SCAN single point, 3 runs (cell with vacuum): from 47 s to 2.1 min (both of those: 32 atoms, 50 k-points) on 16 vCPUs (Intel Xeon), summing to 4.8 min.", "Together these used 7.4 vCPU-hours and 20 s of an H100.", "These runs were for 5 cuts of its faces together."]}}